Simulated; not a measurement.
{"formula": "Pb4Cu(SO4)2(OH)6", "space_group": "P-1", "property": "a calculation that gave no result", "of": {"calculation": "magnetocrystalline anisotropy", "settings": {"functional": "r2SCAN", "self-consistent": false}}, "method": {"name": "magnetocrystalline anisotropy, for the crystal as relaxed in r²SCAN+U (U = 3 eV on Cu)", "program": "dft"}, "notes": ["The remaining notes are on the crystal's structure and ground state.", "In our tests on ten oxides and oxychlorides of divalent Cu, the gap in r²SCAN with a U missed measured ones by 0.4 eV on average, and was from 1.0 too narrow to 0.4 too wide.", "r²SCAN+U can choose the wrong magnetic order, or give one to a crystal that really has none.", "Where Cu is beyond divalent, the gap and the moments can be false: r²SCAN with a U gave both to LaCuO₃, whose films are paramagnetic metals (Wang et al., arXiv:2504.07369, 2025)."], "caution": "The crystal's structure or ground state is in some doubt; see the notes after the results.", "structure": {"cell": {"a": 5.819, "b": 7.979, "c": 7.982, "alpha": 111.92, "beta": 97.65, "gamma": 100.12}, "sites": [["Pb", "2i", 0.3693, 0.2552, 0.4883], ["Pb", "2i", 0.4424, 0.7291, 0.9537], ["Cu", "1a", 0, 0, 0], ["H", "2i", 0.1576, 0.3446, 0.1946], ["H", "2i", 0.1809, 0.59, 0.5494], ["H", "2i", 0.2184, 0.9199, 0.7499], ["S", "2i", 0.06, 0.7374, 0.2767], ["O", "2i", 0.0846, 0.8097, 0.482], ["O", "2i", 0.1706, 0.5777, 0.2158], ["O", "2i", 0.1871, 0.8856, 0.2275], ["O", "2i", 0.1977, 0.3178, 0.811], ["O", "2i", 0.2103, 0.2325, 0.1861], ["O", "2i", 0.2759, 0.957, 0.8815], ["O", "2i", 0.3221, 0.5638, 0.6031]], "relaxed_in": "r²SCAN+U (U = 3 eV on Cu)", "starting_structure": "a measured one from the Crystallography Open Database"}, "ground_state": {"method": "r²SCAN+U", "program": "dft", "energy_above_hull_meV_per_atom": 0, "magnetic_order": "ferromagnetic", "kind_of_order_is_decided_in_this_method": false}, "notes_on_the_results": {"notes": ["The anisotropy is not settled, since second variation couldn't be solved, and self-consistent runs alone aren't made for an order of so low a symmetry. The finest k-mesh has 36 points, with a smearing of 0.05 eV.", "The remaining notes are on the crystal's structure and ground state.", "The magnetic order is undecided, since the lowest states are too close to rank with confidence."]}, "run_times": {"this_calculation": ["r²SCAN single point with force-theorem magnetic anisotropy, stopped by an error (27 atoms, 36 k-points, spin-polarised): 52 s on 16 vCPUs (AMD EPYC).", "r²SCAN single point (27 atoms, 36 k-points, spin-polarised): 25 s on 16 vCPUs (AMD EPYC).", "pymatgen, Ewald sums of magnetic dipoles: 1 s on 4 vCPUs (AMD EPYC).", "Together these used 21 vCPU-minutes."]}}